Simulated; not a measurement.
{"formula": "FeSbSe", "space_group": "P2_1/c", "property": "dielectric response", "method": {"name": "r²SCAN perturbation theory, at 0 K", "program": "dft", "known_error": "In our tests against measurements, in r²SCAN, electronic permittivities over 5, in transition metals' compounds, were typically 16% too high (12 crystals), and static ones from 20 to 40 were 16% off (20, mostly measured at room temperature)."}, "notes": ["In our tests on crystals that have gaps under 1.5 eV and no Pb or Bi, the electronic permittivity was up to 40% off.", "The indices and the reflectance, at normal incidence, hold well below the gap and above the vibrations, and the polarisability is by Clausius and Mossotti's relation. A single permittivity is a mean over directions, and the single index and the reflectance follow from the mean electronic permittivity. The principal indices are listed lowest first, and the birefringence is their spread.", "Tensors have x along a and y in the plane of a and b, and a Born tensor is that of the atom at its site's listed position, with a row for each direction of the field.", "The listed frequencies are harmonic, at Γ and transverse, with each degenerate set given once. Stability away from Γ wasn't calculated.", "The values leave out spin–orbit coupling."], "caution": "Some of these results are doubtful; see the notes after them.", "structure": {"cell": {"a": 6.205, "b": 6.099, "c": 6.211, "beta": 113.35}, "sites": [["Fe", "4e", 0.2096, 0.0089, 0.202], ["Sb", "4e", 0.3569, 0.638, 0.1248], ["Se", "4e", 0.1461, 0.1376, 0.8278]], "relaxed_in": "r²SCAN", "starting_structure": "a calculated one from the Materials Project"}, "values": {"static_permittivity": 35.0, "electronic_permittivity": 23.7, "ionic_permittivity": 11.4, "refractive_index": 4.86, "principal_refractive_indices": [4.797, 4.875, 4.921], "birefringence": 0.123, "reflectance_below_the_gap": 0.434, "electronic_polarisability_Å3_per_formula_unit": 11.4, "static_permittivity_tensor": [[34.5, 0, 0], [0, 34.1, 0], [0, 0, 36.4]], "electronic_permittivity_tensor": [[23.4, 0, -0.4], [0, 24.2, 0], [-0.4, 0, 23.4]], "born_charges_e": [{"site": "Fe", "mean": -5.92, "tensor": [[-6.01, -0.33, -0.15], [-0.16, -5.45, 0.48], [-0.16, 0.26, -6.3]]}, {"site": "Sb", "mean": 3.58, "tensor": [[3.55, 0.02, 0.28], [0.15, 3.31, -0.25], [-0.25, 0.17, 3.88]]}, {"site": "Se", "mean": 2.34, "tensor": [[2.45, 0.29, -0.13], [0.07, 2.13, -0.4], [0.42, -0.22, 2.42]]}], "infrared_active_frequencies_cm-1": [129, 132, 160, 169, 177, 195, 201, 211, 214, 249, 252, 255, 268, 310, 321], "permittivity_that_each_adds": [0.08, 0.28, 0.17, 1.27, 0.31, 0.22, 0.8, 0.09, 0.0, 0.21, 1.43, 0.25, 3.63, 1.83, 0.78], "other_optical_frequencies_cm-1": [98, 102, 134, 135, 142, 148, 172, 184, 188, 222, 223, 242, 258, 263, 282, 283, 304, 304], "highest_polar_longitudinal_frequency_cm-1": 348}, "ground_state": {"method": "r²SCAN", "program": "dft", "energy_above_hull_meV_per_atom": 137, "magnetic_order": "none"}, "notes_on_the_results": {"notes": ["The k-mesh may be coarse for the vibrations. It wasn't refined further, since a small error in their forces would change the static permittivity by under 4%.", "The least direct gap is only 0.77 eV in r²SCAN, whose gaps are usually too narrow, so the electronic permittivity and the figures that grow with it may be too large. In our tests r²SCAN's ε∞ was 7% above measurement in GaAs, but 29% in Cu₂O, whose band edge has d states.", "Of the 11.4 that the ions add to the mean permittivity, 3.63 comes from the vibration at 268 cm⁻¹ (kinetic energy 72% Fe and 24% Se), 1.83 from that at 310 cm⁻¹ (62% Fe and 38% Se) and 1.43 from that at 252 cm⁻¹ (74% Fe and 23% Se). The lowest vibration that adds 0.1 or more is at 132 cm⁻¹ (76% Sb and 17% Se), and adds 0.28. The polar vibrations' mean frequency, weighted by what each adds and taken over inverse squares, is 231 cm⁻¹.", "The lowest optical vibration's kinetic energy is 73% Sb and 22% Se, and the highest one's 71% Fe and 28% Se.", "The structure's symmetry forbids piezoelectricity.", "The remaining notes are on the crystal's structure and ground state.", "Without spin–orbit coupling, a narrow gap in r²SCAN of a compound of Sb, Te, Hg or Tl can be too wide as well as too narrow."]}, "run_times": {"this_property": ["r²SCAN DFPT Γ-point phonons, permittivity and Born charges with their ground state (12 atoms, 180 k-points, further k-points of its own for the field's response): 4.6 min on 16 vCPUs (Intel Xeon)."]}}